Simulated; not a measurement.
{"material": "amorphous SiO₂/largely crystalline HfO₂ with an oxide layer of 75% Zr and 25% Dy", "family": "dipole layers between amorphous silica and largely crystalline hafnia", "design": {"dopant": "Dy", "codopant": "Zr", "share": 75}, "added_cations_1e14_per_cm2": {"Dy": 1.81, "Zr": 5.44}, "method": "Learned potentials made this structure. NEP89 quenched the two films, and PET-MAD relaxed them, and then, with every mass set to 25 u, melted the middle of the stack at 5000 K, held it at 3200 K for 4.5 ps, cooled it to 1400 K in 9 ps and then to 100 K, and relaxed it. r²SCAN in our DFT code at 500 eV (PAW, Γ point, dipole correction) then relaxed it for up to 12 steps, towards 0.12 eV/Å. Atoms tagged 0 stayed where the potentials put them, and those tagged 2 moved as one body. The undoped stacks' and crystalline oxides' values were calculated beforehand in our DFT code, with the same PAW files. A threshold shift is the vacuum step of a blank, which is the same stack with a layer of HfO₂, less this stack's. The learned potential is poor for open 4f shells, so it melted Y in place of Dy, and only the DFT relaxation tells the two apart. There Dy is trivalent, with its 4f electrons held in the core, so their levels are left out of the gap.", "check_against_measurements": "This method missed its check: for six elements, differences between mean shifts were 0.32 V off, where 0.25 was allowed and predicting no change gives 0.44. That supports a large change's direction, and not its size. The other quantities are unchecked. Measured with Dy alone, in other stacks: about −0.25 V from a 1 nm cap, of which an unknown share reached the interface (Van Elshocht et al., Journal of Vacuum Science and Technology B 27, 209, 2009). No measured shift was compared for Zr.", "limits": "There is no silicon channel, gate metal or fixed charge, and the layer was put at the interface by hand. The potentials have no explicit long-range electrostatics. PET-MAD's energies favour large dipoles more than r²SCAN's do, so it probably exaggerates differences between layers. The slab's free faces can set its gap. The melt's height is fixed by an assumed volume for each oxide, which the added thickness mostly repeats.", "note": "This is one small glass. Its step scatters from glass to glass by 0.6 to 1.2 V, depending on the layer, so only the mean of many is a prediction. A state's shares are as our DFT code divides it among the atoms, and another division would give other shares.", "caution": "Some of these results are doubtful; see the notes after them.", "zero_of_the_shifts": "The blank only adds HfO₂ to HfO₂, which should shift nothing, yet its vacuum step lies 0.26 ± 0.05 V from that of the stack with no layer, for an unknown cause. So the zero of these shifts is unsure by about that much, and those from the blank were mostly more negative than the measured ones. This layer's mean shift is negative from the blank and positive from the stack with no layer, so the calculation doesn't show which way it moves a threshold.", "threshold_shift_of_all_cells_V": {"mean": -0.199, "standard_error": 0.063, "cells": 128, "mean_from_the_stack_with_no_layer": 0.065}, "r2SCAN": {"vacuum_step_hafnia_less_silica_eV": -1.839, "slab_gap_eV": 3.85, "highest_filled_state_shares": {"Si": 0.03, "O": 0.95, "Hf": 0.0, "Zr": 0.01, "Dy": 0.01}, "lowest_empty_state_shares": {"Si": 0.0, "O": 0.39, "Hf": 0.26, "Zr": 0.35, "Dy": 0.0}, "threshold_shift_V": 0.467, "largest_force_left_eV_per_angstrom": 0.146, "dopants": {"Dy": {"effective_coordination_number": 4.89, "oxygen_bond_angstrom": 2.225, "share_of_its_oxygens_on_Si": 0.5, "share_of_its_oxygens_on_Hf": 0.5}, "Zr": {"effective_coordination_number": 4.51, "oxygen_bond_angstrom": 2.031, "share_of_its_oxygens_on_Si": 0.3, "share_of_its_oxygens_on_Hf": 0.52}}, "Si_O_Si_bridges": 42, "oxygens_on_one_Si": 12, "O_O_bonds": 0}, "structure_from_the_learned_potentials": {"cell_angstrom": [10.5, 10.5, 29.0], "elements": "Si Si Si O Si O Si O O O O Si Si Si Si O O Si O Si Si O O Si O Si O O Si O O Si O Si O Si Si O Si Si Si O O O O O O O O Si O O O O Si O O O O O O O O O O O O O O O O O O Hf Hf O O O O O O O O O Hf O O O O O O O O Hf O O O Hf O Hf O O Hf O Hf Hf Hf O O O Hf O O Hf Hf O O Hf O O Hf Hf O O O Hf Hf O O Hf Hf O Hf O O O O Hf Hf O O Hf O O O O Zr O O Zr O O O Zr O Zr O O O O Zr Zr O O Dy O Dy", "tags": "10111100011101110101110110100110100001000111000001010100100100000101011121111211211122212221211122121122112222222211222211212111121121211212122111111111111111111111111", "positions_angstrom": [[2.94, 7.368, 11.218], [4.583, 10.281, 6.052], [5.432, 6.054, 10.861], [0.948, 0.108, 10.2], [9.934, 10.233, 10.495], [8.153, 3.905, 10.056], [7.96, 3.932, 8.438], [3.571, 0.845, 5.294], [2.392, 4.998, 7.556], [0.239, 2.648, 11.76], [5.87, 6.931, 9.575], [9.537, 9.859, 13.476], [2.43, 1.911, 5.811], [2.378, 0.021, 10.949], [4.269, 3.187, 10.287], [3.37, 0.547, 9.813], [4.439, 0.126, 7.655], [1.825, 2.674, 11.846], [9.932, 1.533, 7.31], [8.214, 5.18, 11.059], [5.531, 2.526, 13.057], [4.418, 6.902, 11.794], [4.771, 2.489, 8.832], [1.215, 10.21, 15.459], [4.779, 4.707, 10.276], [3.667, 1.329, 8.456], [3.002, 6.761, 9.702], [2.744, 3.464, 5.382], [8.448, 7.494, 6.609], [5.306, 1.082, 13.823], [2.354, 1.11, 12.15], [3.612, 7.319, 6.339], [1.855, 6.636, 12.164], [7.721, 10.218, 5.87], [0.664, 5.128, 5.69], [2.115, 6.365, 8.387], [6.062, 6.389, 8.077], [7.059, 2.809, 12.723], [2.249, 4.91, 5.931], [8.604, 1.15, 8.164], [9.87, 1.815, 5.706], [2.852, 10.037, 15.253], [9.884, 8.636, 10.26], [8.779, 6.387, 10.146], [9.361, 3.34, 5.369], [0.924, 1.578, 5.242], [7.606, 2.42, 7.979], [9.434, 7.773, 7.886], [8.337, 8.736, 5.568], [9.838, 7.296, 9.354], [4.711, 6.505, 7.217], [2.632, 3.15, 10.455], [7.852, 10.403, 7.483], [4.816, 2.451, 11.601], [9.651, 4.77, 6.112], [9.295, 4.494, 7.685], [0.649, 6.403, 9.082], [6.132, 10.405, 5.525], [3.072, 6.178, 5.283], [9.083, 8.336, 13.381], [4.128, 8.732, 5.753], [7.008, 7.414, 7.302], [8.808, 6.131, 5.778], [6.715, 4.896, 8.067], [2.352, 7.602, 7.348], [9.456, 0.076, 12.012], [8.712, 0.802, 5.127], [0.601, 6.003, 14.602], [2.51, 1.845, 7.438], [8.952, 0.69, 9.65], [6.786, 5.67, 11.662], [9.142, 4.937, 12.364], [8.709, 1.653, 23.8], [0.759, 8.725, 18.416], [8.52, 10.308, 19.702], [9.967, 4.839, 16.963], [5.087, 9.027, 16.341], [8.678, 3.404, 21.845], [9.976, 1.554, 20.176], [2.34, 7.245, 17.766], [1.024, 8.639, 23.873], [4.664, 8.758, 20.135], [4.58, 1.752, 20.211], [9.541, 5.023, 20.183], [4.833, 5.141, 22.33], [8.712, 8.645, 23.809], [8.676, 10.392, 21.853], [0.521, 0.996, 16.174], [5.953, 3.394, 22.033], [3.463, 1.646, 23.812], [8.682, 6.903, 21.844], [2.071, 1.698, 19.922], [0.708, 6.898, 22.044], [1.232, 5.318, 17.55], [9.326, 2.455, 17.923], [4.833, 7.043, 18.217], [3.464, 8.636, 23.8], [7.422, 6.894, 23.426], [2.671, 4.897, 16.055], [10.089, 5.149, 22.331], [3.459, 1.945, 16.068], [0.57, 9.984, 13.989], [7.417, 3.399, 23.426], [3.43, 6.875, 21.852], [8.861, 6.887, 19.653], [3.222, 0.005, 19.772], [10.089, 8.644, 22.343], [3.423, 10.398, 21.855], [3.424, 3.386, 21.846], [3.462, 5.132, 23.806], [10.089, 1.647, 22.338], [1.022, 1.647, 23.868], [1.019, 5.147, 23.864], [7.42, 10.396, 23.434], [5.934, 1.773, 18.62], [4.638, 5.202, 20.187], [0.701, 3.397, 22.047], [2.174, 10.392, 23.443], [6.273, 8.642, 23.857], [0.702, 10.394, 22.06], [8.713, 3.16, 19.736], [4.289, 3.706, 15.965], [6.268, 5.145, 23.855], [4.644, 0.119, 18.302], [8.709, 5.153, 23.796], [5.797, 5.227, 18.446], [3.07, 3.459, 19.706], [1.968, 10.421, 18.171], [7.387, 1.537, 20.044], [2.172, 6.889, 23.436], [3.325, 6.999, 19.694], [2.132, 8.642, 19.956], [4.832, 1.646, 22.335], [9.914, 8.697, 20.192], [6.27, 1.652, 23.859], [4.456, 3.474, 18.197], [7.19, 0.025, 18.039], [4.84, 8.64, 22.333], [0.692, 1.548, 18.281], [5.948, 10.396, 22.049], [6.135, 1.824, 16.538], [2.173, 3.393, 23.434], [5.954, 6.891, 22.035], [3.486, 7.028, 14.608], [8.578, 3.024, 15.22], [8.127, 6.014, 15.045], [4.724, 0.56, 15.605], [8.639, 0.376, 14.34], [5.938, 4.837, 16.499], [5.815, 8.91, 18.378], [1.578, 3.373, 18.145], [2.252, 3.724, 13.027], [7.571, 6.128, 18.331], [2.324, 5.548, 13.804], [4.858, 3.658, 14.066], [3.243, 8.142, 16.091], [7.44, 8.523, 19.59], [2.749, 8.983, 11.319], [10.37, 6.922, 18.35], [2.147, 5.336, 19.514], [8.139, 4.567, 16.348], [9.426, 6.432, 13.719], [7.049, 3.608, 18.675], [1.026, 8.798, 16.291], [8.514, 1.11, 16.36], [9.827, 10.26, 18.146], [9.038, 2.441, 13.066]]}, "structure_after_r2SCAN": {"cell_angstrom": [10.5, 10.5, 29.0], "elements": "Si Si Si O Si O Si O O O O Si Si Si Si O O Si O Si Si O O Si O Si O O Si O O Si O Si O Si Si O Si Si Si O O O O O O O O Si O O O O Si O O O O O O O O O O O O O O O O O O Hf Hf O O O O O O O O O Hf O O O O O O O O Hf O O O Hf O Hf O O Hf O Hf Hf Hf O O O Hf O O Hf Hf O O Hf O O Hf Hf O O O Hf Hf O O Hf Hf O Hf O O O O Hf Hf O O Hf O O O O Zr O O Zr O O O Zr O Zr O O O O Zr Zr O O Dy O Dy", "tags": "10111100011101110101110110100110100001000111000001010100100100000101011121111211211122212221211122121122112222222211222211212111121121211212122111111111111111111111111", "positions_angstrom": [[2.946, 7.264, 11.247], [4.583, 10.281, 6.052], [5.52, 5.994, 10.883], [1.072, 0.105, 10.159], [10.058, 10.219, 10.456], [8.203, 3.93, 10.043], [7.96, 3.932, 8.438], [3.571, 0.845, 5.294], [2.392, 4.998, 7.556], [0.522, 2.68, 11.985], [5.854, 6.909, 9.594], [10.062, 9.718, 13.459], [2.43, 1.911, 5.811], [2.488, -0.052, 10.933], [4.409, 3.121, 10.312], [3.475, 0.496, 9.813], [4.439, 0.126, 7.655], [2.1, 2.592, 11.954], [9.932, 1.533, 7.31], [8.313, 5.186, 11.076], [5.912, 2.516, 12.953], [4.405, 6.721, 11.838], [4.771, 2.489, 8.832], [1.879, 10.075, 15.364], [4.888, 4.643, 10.308], [3.667, 1.329, 8.456], [2.994, 6.686, 9.73], [2.744, 3.464, 5.382], [8.448, 7.494, 6.609], [5.849, 1.085, 13.767], [2.54, 0.997, 12.167], [3.612, 7.319, 6.339], [1.91, 6.544, 12.287], [7.721, 10.218, 5.87], [0.664, 5.128, 5.69], [2.115, 6.365, 8.387], [6.062, 6.389, 8.077], [7.413, 2.864, 12.567], [2.249, 4.91, 5.931], [8.604, 1.15, 8.164], [9.87, 1.815, 5.706], [3.518, 9.936, 15.136], [9.988, 8.63, 10.232], [8.745, 6.425, 10.114], [9.361, 3.34, 5.369], [0.924, 1.578, 5.242], [7.606, 2.42, 7.979], [9.434, 7.773, 7.886], [8.337, 8.736, 5.568], [9.84, 7.289, 9.34], [4.711, 6.505, 7.217], [2.788, 3.065, 10.522], [7.852, 10.403, 7.483], [5.078, 2.366, 11.568], [9.651, 4.77, 6.112], [9.295, 4.494, 7.685], [0.651, 6.393, 9.084], [6.132, 10.405, 5.525], [3.072, 6.178, 5.283], [9.74, 8.176, 13.268], [4.128, 8.732, 5.753], [7.008, 7.414, 7.302], [8.808, 6.131, 5.778], [6.715, 4.896, 8.067], [2.352, 7.602, 7.348], [9.769, 0.016, 12.041], [8.712, 0.802, 5.127], [1.339, 5.762, 14.678], [2.51, 1.845, 7.438], [9.032, 0.673, 9.652], [6.872, 5.649, 11.692], [9.412, 4.994, 12.238], [9.533, 1.493, 23.756], [1.542, 8.576, 18.381], [9.323, 10.145, 19.667], [10.712, 4.628, 16.975], [5.778, 8.917, 16.3], [9.503, 3.244, 21.802], [10.79, 1.392, 20.148], [3.119, 7.115, 17.715], [1.848, 8.479, 23.83], [5.48, 8.597, 20.094], [5.384, 1.605, 20.177], [10.347, 4.865, 20.136], [5.658, 4.981, 22.286], [9.537, 8.485, 23.766], [9.5, 10.232, 21.81], [1.24, 0.857, 16.125], [6.777, 3.234, 21.99], [4.287, 1.485, 23.768], [9.506, 6.743, 21.8], [2.884, 1.534, 19.857], [1.533, 6.737, 22.0], [1.975, 5.165, 17.493], [10.135, 2.275, 17.917], [5.645, 6.878, 18.188], [4.289, 8.476, 23.756], [8.247, 6.734, 23.382], [3.439, 4.77, 16.018], [10.913, 4.989, 22.287], [4.184, 1.822, 16.087], [1.108, 9.865, 13.946], [8.242, 3.239, 23.382], [4.254, 6.714, 21.808], [9.663, 6.715, 19.592], [4.012, -0.167, 19.732], [10.913, 8.484, 22.299], [4.248, 10.238, 21.811], [4.248, 3.225, 21.802], [4.287, 4.972, 23.762], [10.914, 1.486, 22.294], [1.846, 1.487, 23.824], [1.844, 4.987, 23.82], [8.245, 10.236, 23.39], [6.724, 1.619, 18.609], [5.449, 5.045, 20.146], [1.525, 3.236, 22.004], [2.998, 10.232, 23.399], [7.098, 8.482, 23.814], [1.526, 10.234, 22.016], [9.515, 2.998, 19.691], [5.025, 3.576, 15.954], [7.092, 4.985, 23.811], [5.433, -0.041, 18.286], [9.534, 4.993, 23.753], [6.599, 5.06, 18.394], [3.86, 3.311, 19.665], [2.77, 10.243, 18.114], [8.196, 1.365, 20.02], [2.997, 6.728, 23.393], [4.131, 6.838, 19.644], [2.932, 8.478, 19.922], [5.656, 1.486, 22.292], [10.719, 8.522, 20.149], [7.094, 1.492, 23.815], [5.236, 3.333, 18.156], [7.973, -0.115, 18.022], [5.665, 8.48, 22.289], [1.5, 1.397, 18.217], [6.772, 10.235, 22.005], [6.86, 1.637, 16.51], [2.997, 3.232, 23.391], [6.779, 6.731, 21.991], [4.146, 6.946, 14.555], [9.165, 2.891, 15.202], [9.091, 5.961, 14.902], [5.417, 0.442, 15.563], [9.151, 0.146, 14.408], [6.722, 4.677, 16.439], [6.6, 8.754, 18.316], [2.361, 3.234, 18.113], [2.726, 3.592, 13.067], [8.383, 5.951, 18.24], [3.037, 5.391, 13.841], [5.287, 3.662, 13.981], [3.925, 8.056, 16.034], [8.247, 8.346, 19.505], [2.793, 8.886, 11.31], [11.157, 6.766, 18.29], [2.948, 5.194, 19.463], [8.917, 4.591, 16.208], [10.357, 6.31, 13.442], [7.806, 3.445, 18.723], [1.744, 8.668, 16.228], [9.23, 1.001, 16.384], [10.622, 10.1, 18.121], [9.297, 2.231, 13.095]]}, "notes_on_the_results": {"known_limit": "Where our DFT code holds a lanthanide's 4f shell in the core, it uses pslibrary's PAW files with an added f projector. That projector was set by agreement with VASP, so a repeat in VASP isn't wholly independent. "}, "run_times": ["melt and quench of 2 cells with the learned potential PET-MAD, 64 runs (167 atoms): 2,020 to 5,222 s each on 4 vCPUs (AMD EPYC, Intel Xeon).", "r²SCAN relaxation in our DFT code, 128 runs (167 atoms): 122 to 805 s each on 16 vCPUs (AMD EPYC, Intel Xeon).", "HSE06 single point in our DFT code, 4 runs (167 atoms): 458 to 646 s each on 16 vCPUs (AMD EPYC)."]}